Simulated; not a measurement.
{"formula": "Cu2CoB2O6", "space_group": "P2_1/c", "property": "orbital make-up of the electronic states", "method": {"name": "r²SCAN+U (U = 3 eV on Cu and 2.3 eV on Co), with Löwdin's projections of the states", "program": "our DFT code", "known_error": "In our tests on eleven compounds of Cr to Ni, VASP's U, which acts on other orbitals than our DFT code's, gave the d states 1 to 9 points more of the valence edge, in one made the lowest empty state another band's, and moved the d states' centre up by up to 0.4 eV and the anion's p down by up to 0.6 in the five where those were compared, while another choice of orbitals often changes a share by 10 to 60% of itself."}, "notes": ["Our DFT code projects the states on free atoms' orbitals, made orthogonal by Löwdin's method, and our own script averages over energy, so counts and shares are approximate.", "A shell's centre is the mean energy of the middle 80% of its filled states, over all its element's atoms, and its marks are the means around their 10% and 90% points. Its count includes its share of the bonds, so a formally empty shell has one too.", "What a shell has below the lowest energy that is counted, as in the 2s bands of N, O and F, is left out, so its count can be short.", "Energies are from the valence-band top, and states are counted down to −12 eV. A shell may have gaps between its marks, so its centre is a mean and needn't be a level. Weight in a distant band can pull a mark far out, and the centre too.", "The U lowers the filled states of the shell that it acts on and raises the empty ones, so these figures depend on its size.", "The shares of the highest filled and the lowest empty state are means over any states that are degenerate with them. Those within 0.3 eV can differ, since a flatter band nearby can outweigh that state.", "The rest of the states lies in shells that aren't named, such as most elements' outer s, or in no orbital, as between the atoms. Most metals' empty p shells aren't projected on, so their neighbours' counts and shares take in part of that weight.", "The remaining notes are on the crystal's structure and ground state.", "In our tests on ten oxides and oxychlorides of divalent Cu, the gap in r²SCAN with a U missed measured ones by 0.4 eV on average, and was from 1.0 too narrow to 0.4 too wide.", "r²SCAN+U can choose the wrong magnetic order, or give one to a crystal that really has none.", "Where Cu is beyond divalent, the gap and the moments can be false: r²SCAN with a U gave both to LaCuO₃, whose films are paramagnetic metals (Wang et al., arXiv:2504.07369, 2025)."], "caution": "The crystal's structure or ground state is in some doubt; see the notes after the results.", "values": {"filled_shells": {"Cu 3d": {"electrons_per_atom": 9.2, "centre_eV": -3.71, "lower_mark_eV": -5.9, "upper_mark_eV": -1.8}, "Co 3d": {"electrons_per_atom": 7.2, "centre_eV": -2.47, "lower_mark_eV": -5.3, "upper_mark_eV": -0.4}, "B 2p": {"electrons_per_atom": 1.1, "centre_eV": -5.98, "lower_mark_eV": -8.8, "upper_mark_eV": -2.9}, "O 2p": {"electrons_per_atom": 5.1, "centre_eV": -4.16, "lower_mark_eV": -7.7, "upper_mark_eV": -1.3}}, "shares_within_0.3_eV_of_the_valence_band_top_percent": {"Co 3d": 54, "O 2p": 38, "Cu 3d": 5, "the rest": 2}, "shares_within_0.3_eV_of_the_conduction_band_bottom_percent": {"Cu 3d": 65, "O 2p": 25, "Co 3d": 2, "B 2p": 1, "the rest": 6}, "shares_of_the_highest_filled_state_percent": {"O 2p": 66, "Co 3d": 26, "Cu 3d": 6, "B 2p": 1, "the rest": 2}, "shares_of_the_lowest_empty_state_percent": {"Cu 3d": 65, "O 2p": 23, "Co 3d": 3, "B 2p": 1, "the rest": 8}}, "structure": {"cell": {"a": 3.235, "b": 14.884, "c": 9.107, "beta": 93.31}, "sites": [["Cu", "4e", 0.1718, 0.2418, 0.1211], ["Cu", "4e", 0.1872, 0.0434, 0.6375], ["Co", "4e", 0.318, 0.6362, 0.626], ["B", "4e", 0.3117, 0.6521, 0.0952], ["B", "4e", 0.3657, 0.0807, 0.1647], ["O", "4e", 0.1658, 0.1558, 0.7384], ["O", "4e", 0.1933, 0.1169, 0.0377], ["O", "4e", 0.1803, 0.573, 0.0362], ["O", "4e", 0.2697, 0.7329, 0.0283], ["O", "4e", 0.4134, 0.5051, 0.7033], ["O", "4e", 0.4922, 0.1523, 0.2626]], "relaxed_in": "r²SCAN+U (U = 3 eV on Cu and 2.3 eV on Co)", "starting_structure": "a measured one from the Crystallography Open Database"}, "ground_state": {"method": "r²SCAN+U", "program": "our DFT code", "energy_above_hull_meV_per_atom": 33, "magnetic_order": "antiferromagnetic"}, "notes_on_the_results": {"notes": ["The remaining notes are on the crystal's structure and ground state.", "The electrons with a U may settle in several states, and this is the lowest that a search found in this cell."]}, "run_times": {"this_property": ["Our DFT code, r²SCAN+U single point with density of states (44 atoms, 72 k-points, 408-point k-mesh for the density of states, spin-polarised): 11 min on 16 vCPUs (AMD EPYC)."]}}